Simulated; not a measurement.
{"formula": "Rb4Ge3B6O17", "space_group": "Cc", "property": "refractive index and optical absorption", "method": {"name": "r²SCAN by independent particles, moved to HSE06's gap, without excitons, local fields, phonons or spin–orbit coupling", "program": "dft", "known_error": "In our tests on 54 crystals with direct gaps over 1.2 eV, it missed the refractive index measured below the gap by 3% on average, while Abbe numbers were about a quarter too high, and absorption near the edge was often only half the measured."}, "notes": ["The remaining notes are on the crystal's structure and ground state.", "The gap in r²SCAN is typically 20 to 30% too narrow, by our tests."], "values": {"refractive_index_at_long_wavelengths": 1.59, "electronic_permittivity": 2.54, "refractive_index_at_589_nm": 1.61, "refractive_index_at_589_nm_by_polarisation": {"nearly perpendicular to the ab plane": 1.59, "along b": 1.61, "at 6° from a": 1.61}, "birefringence_at_long_wavelengths": 0.02, "birefringence_at_589_nm": 0.021, "abbe_number": 71, "onset_of_direct_absorption_at_1_per_μm_eV": 6.65, "onset_above_band_gap_eV": 0.71, "onset_of_direct_absorption_at_10_per_μm_eV": 7.48, "direct_absorption_at_589_nm_per_μm": 0, "efficiency_of_an_ideal_solar_cell_0.5_μm_thick_by_direct_absorption_percent": 0.0}, "structure": {"cell": {"a": 11.859, "b": 6.967, "c": 20.259, "beta": 103.81}, "sites": [["Rb", "4a", 0, 0.1672, 0], ["Rb", "4a", 0.0909, 0.2667, 0.1846], ["Rb", "4a", 0.2912, 0.2555, 0.7386], ["Rb", "4a", 0.3025, 0.2418, 0.9224], ["Ge", "4a", 0.1242, 0.2726, 0.3823], ["Ge", "4a", 0.1853, 0.3453, 0.541], ["Ge", "4a", 0.4714, 0.2763, 0.2129], ["B", "4a", 0.0281, 0.0949, 0.8427], ["B", "4a", 0.2906, 0.3164, 0.1003], ["B", "4a", 0.3223, 0.3064, 0.3345], ["B", "4a", 0.3296, 0.025, 0.5858], ["B", "4a", 0.4698, 0.0677, 0.3283], ["B", "4a", 0.4785, 0.2234, 0.0805], ["O", "4a", 0.0428, 0.0549, 0.773], ["O", "4a", 0.0487, 0.2431, 0.531], ["O", "4a", 0.0515, 0.2466, 0.6507], ["O", "4a", 0.0521, 0.292, 0.8634], ["O", "4a", 0.1075, 0.0271, 0.3918], ["O", "4a", 0.1847, 0.4254, 0.0732], ["O", "4a", 0.2066, 0.3589, 0.3264], ["O", "4a", 0.2161, 0.3501, 0.4599], ["O", "4a", 0.2518, 0.1101, 0.094], ["O", "4a", 0.3045, 0.2192, 0.591], ["O", "4a", 0.3314, 0.3612, 0.1745], ["O", "4a", 0.349, 0.1178, 0.3324], ["O", "4a", 0.3798, 0.3508, 0.0642], ["O", "4a", 0.4025, 0.4504, 0.3429], ["O", "4a", 0.4364, 0.0175, 0.0758], ["O", "4a", 0.4695, 0.0543, 0.254], ["O", "4a", 0.4884, 0.1241, 0.8579]], "relaxed_in": "r²SCAN", "starting_structure": "a calculated one from the Materials Project"}, "ground_state": {"method": "r²SCAN", "program": "dft", "energy_above_hull_meV_per_atom": 0, "magnetic_order": "none"}, "notes_on_the_results": {"notes": ["Every transition is moved up by 1.19 eV, which makes the least direct gap 5.94 eV, as in HSE06. That is also its band gap, to within 0.02 eV.", "The transition across r²SCAN's least direct gap, at Γ, is weak: its Kane energy 2|p|²/m is 0.02 eV, as a mean over polarisations. That is summed over the 2 transitions within about 0.03 eV of the lowest. The first transition at that point whose mean Kane energy is 1 eV or more lies 0.79 eV higher.", "Direct absorption that is under 1 per μm, but can still matter in a thick piece, begins at the least direct gap of 5.94 eV.", "Some polarisation reaches 1 per μm at 6.31 eV, and at 6.71 eV all of them do, a spread of 0.40 eV. The first polarisation lies along c and the last along b, 90° apart.", "Up to 13 eV, the mean ε₂, smoothed by 0.1 eV, has peaks of 1.5 at 8.9 eV and 2.1 at 11.5 eV.", "The onsets share the error of HSE06's gap. In our tests on crystals other than halides to which it gave 4 to 6 eV, HSE06 missed 14 measured band gaps by 0.4 eV on average, nearly always too narrow, and 28 edges of absorption by as much, either way."]}, "run_times": {"this_property": ["HSE06 single point with band energies (60 atoms, 9 k-points, bands at 5 k-points): 48 s on 32 vCPUs (AMD EPYC).", "r²SCAN single point with independent-particle optics (60 atoms, 24 k-points, 12-point k-mesh for the optics, 373 bands, k·p interpolation between the k-points): 73 s on 16 vCPUs (AMD EPYC).", "r²SCAN single point with independent-particle optics (60 atoms, 24 k-points, 1 k-point for the optics, 111 empty bands): 67 s on 16 vCPUs (Intel Xeon).", "Together these used 63 vCPU-minutes."]}}